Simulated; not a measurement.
{"formula": "Lu2Si2O7", "space_group": "P4_32_12", "property": "spin–orbit splittings at the band edges", "method": {"name": "r²SCAN with spin–orbit coupling", "program": "dft", "known_error": "In our tests on 11 semiconductors with no atom heavier than tellurium, r²SCAN's split-off energies were typically 5% under the measured ones (in Carrier and Wei, arXiv:cond-mat/0403409), while its gaps are usually too narrow, and its spin splittings have had only one test against measurement (Sakano et al., arXiv:1205.3005)."}, "notes": ["The bands, and so the gap, were made self-consistent with spin–orbit coupling, with no atom moved.", "r²SCAN puts lutetium's filled 4f level too high, so it may form the valence top here or mix into it, where a real crystal's doesn't.", "Coordinates of k are in the reciprocal axes of the conventional cell.", "The remaining notes are on the crystal's structure and ground state.", "A real form can lie above another if it is made at high pressure or temperature. DFT can also misrank two forms, as r²SCAN puts rutile above anatase, and hcp Co above bcc.", "The gap in r²SCAN is typically 20 to 30% too narrow, by our tests."], "caution": "The crystal's structure or ground state is in some doubt; see the notes after the results.", "values": {"r²SCAN_gap_without_the_coupling_eV": 5.88, "r²SCAN_gap_with_the_coupling_eV": 5.77, "valence_top_at": "near k = (0.38, 0, 0)", "conduction_bottom_at": "Γ", "valence_spin_splitting_meV": 25, "valence_spin_splitting_coefficient_α_eV_Å": 0.16, "conduction_spin_splitting_meV": 0, "conduction_spin_splitting_coefficient_α_eV_Å": "under 0.05"}, "measured": ["Measured on Lu2Si2O7 (C2/m): optical gap 7.15 eV (10 K, exciton peak in synchrotron VUV luminescence excitation)."], "structure": {"cell": {"a": 6.556, "c": 11.953}, "sites": [["Lu", "8b", 0.1248, 0.3523, 0.3841], ["Si", "8b", 0.0987, 0.1528, 0.8721], ["O", "4a", 0.185, 0.185, 0], ["O", "8b", 0.0286, 0.0683, 0.6248], ["O", "8b", 0.0536, 0.6649, 0.3239], ["O", "8b", 0.1385, 0.3058, 0.2017]], "relaxed_in": "r²SCAN", "starting_structure": "a measured one from the Crystallography Open Database"}, "ground_state": {"method": "r²SCAN", "program": "dft", "energy_above_hull_meV_per_atom": 9, "magnetic_order": "none"}, "notes_on_the_results": {"notes": ["Without the coupling, neither edge is a threefold level that lies clear of the other bands, so no split-off energy is given.", "Spins at the valence edge: the band's two branches lie 25 meV apart. The edge lies 0.120 Å⁻¹ from X, where time reversal makes them meet, and 12 meV higher than the band there. Near X they part by 2αk, with a linear coefficient α of 0.16 eV Å along [1 0 0] and next to nothing across it. The spins keep mostly to one axis, along [1 0 0]. Their component along it makes up 100% of their squared length, with each direction of k weighted by its splitting squared. By the same measure, Rashba's pattern makes up 0%. The points that are equivalent to it, or nearly, have other axes, and over them all the share is 50%.", "Spins at the conduction edge: the band's two branches lie within 1 meV of each other. Near Γ they have no splitting that is linear in k, or one with a coefficient under 0.05 eV Å.", "The remaining notes are on the crystal's structure and ground state.", "The crystal lies 9 meV per atom above another structure of this formula, a measured one (COD 8100597) in space group C2/m."]}, "run_times": {"this_property": ["r²SCAN+SOC single point with band energies (44 atoms, 16 k-points, with a search for the band edges over many further k-points): 50 min on 16 vCPUs (AMD EPYC)."]}}